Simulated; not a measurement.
{"formula": "Ba2AgGa3Al4", "space_group": "P-4m2", "property": "vacancy", "of": {"defect": "Ga vacancy", "site": ["Ga", "1b", 0.5, 0.5, 0], "ends_as": "Al on Ga's site beside a vacancy of Al", "charge": 0}, "method": {"name": "r²SCAN supercell, relaxed in a fixed cell", "program": "dft", "known_error": "In 25 pure metals the vacancy's energy was 0.3 eV from the measured one on average and up to 1.1 eV off; no alloy or metallic compound was checked, and of magnetic compounds only two oxides, whose O vacancies were 0.3 and 0.9 eV too high."}, "notes": ["It is in a supercell of 50 atoms that repeats every 10.1 Å.", "In the compound the chemical potential of Ga is at most its element's, and wherever it is lower, the vacancy costs less by as much.", "An element's sites are numbered in the order in which the structure lists them."], "structure": {"cell": {"a": 4.531, "c": 11.118}, "sites": [["Ba", "2g", 0, 0.5, 0.2521], ["Ag", "1a", 0, 0, 0], ["Ga", "1b", 0.5, 0.5, 0], ["Ga", "2g", 0, 0.5, 0.6317], ["Al", "1c", 0.5, 0.5, 0.5], ["Al", "1d", 0, 0, 0.5], ["Al", "2g", 0, 0.5, 0.8745]], "relaxed_in": "r²SCAN", "starting_structure": "a calculated one from the Alexandria database"}, "values": {"formation_energy_with_its_atom_put_in_its_element_eV": 1.42, "the_same_with_no_atom_moved_eV": 1.93, "element_as": "α-Ga (space group Cmce)", "change_of_net_moment_muB": 0.0}, "ground_state": {"method": "r²SCAN", "program": "dft", "energy_above_hull_meV_per_atom": 30, "magnetic_order": "none"}, "notes_on_the_results": {"notes": ["Of the sites that DFT relaxed, the cheapest is Ga1.", "Relaxing moves the nearest atoms: 4 Al by between 2.61 Å inwards and 0.02 Å outwards. One Al atom moves into the empty site and leaves its own, so the defect is an antisite beside a vacancy of Al. The distances that shorten by 0.4 Å or more, to under 3.6 Å, are 2 Al–Al from 4.25 to 2.66 Å, 1 Al–Al from 4.53 to 2.72 Å and 2 Ag–Al from 5.25 to 3.17 Å.", "A learned potential (PET-OMat) gave DFT its first guesses. It also pushed the atoms around this vacancy to look for other minima, and the lowest that it reached in that way led DFT to the form that counts. Such a search can miss a still lower one. Also relaxed: Ga1 from its first guess, 0.33 eV higher (its largest move is Al's 0.20 Å); Ga2, 0.40 eV higher (its largest move is Al's 0.50 Å). That comparison is only on the relaxation's coarser k-points."]}, "run_times": {"this_property": ["The learned potential PET-OMat, relaxations of a supercell with a vacancy (49 atoms, 2 defect positions): 38 s on 16 vCPUs (AMD EPYC).", "r²SCAN relaxation in a fixed cell, 5 runs (18 k-points): from 23 s to 93 s (both of those: 49 atoms, 5 steps) on 16 vCPUs, summing to 5.0 min.", "r²SCAN single point, 11 runs (49 atoms): from 28 s (18 k-points) to 3.3 min (18 k-points, spin-polarised) on 16 vCPUs, summing to 13 min.", "r²SCAN single point, 2 runs (10 atoms): 21 s (90 k-points) and 2.3 min (720 k-points) on 4 vCPUs (Intel Xeon).", "Together these used 5.2 vCPU-hours.", "Its runs, timed or not, include those on the perfect crystal, but not any shared ones behind its element's energy."]}}